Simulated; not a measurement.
{"formula": "LaY3", "space_group": "P-6m2", "property": "plasma frequency and Fermi velocity", "method": {"name": "r²SCAN", "program": "The DFT code and BoltzTraP2 26.3.1", "known_error": "In our tests on 28 metals, its plasma frequencies missed the measured ones by 13% in the median and were mostly too high, most of all in the magnets Fe and FeSn, at 1.7 and 2.6 times the measured."}, "notes": ["BoltzTraP2 interpolated the bands from 182 irreducible k-points. The sums over the Fermi surface are at 300 K, without spin–orbit coupling. The plasma frequency is Drude's, unscreened. All electrons are taken to have one mean free path λ, which isn't calculated. Correlations that make electrons heavier are left out.", "These are the figures of the magnetic order that is given, and can change much with that order.", "The remaining notes are on the crystal's structure and ground state.", "r²SCAN can give a metal moments that are too large, or that the real one lacks, and can choose the wrong order."], "caution": "The crystal's structure or ground state is in some doubt; see the notes after the results.", "values": {"plasma_frequency_eV": 2.62, "rms_fermi_velocity_1e5_m_per_s": 2.7, "resistivity_times_mean_free_path_1e-16_ohm_m2": 21.1, "lowest_plasma_frequency_eV": 2.24, "highest_plasma_frequency_eV": 2.79, "resistivity_times_mean_free_path_along_best_axis_1e-16_ohm_m2": 19.4, "resistivity_times_mean_free_path_along_worst_axis_1e-16_ohm_m2": 25.8, "spin_polarisation_of_current_percent": -7}, "structure": {"cell": {"a": 3.692, "c": 11.824}, "sites": [["La", "1a", 0, 0, 0], ["Y", "1b", 0, 0, 0.5], ["Y", "2h", "1/3", "2/3", 0.2576]], "relaxed_in": "r²SCAN", "starting_structure": "a calculated one from the Alexandria database"}, "ground_state": {"method": "r²SCAN", "program": "dft", "energy_above_hull_meV_per_atom": 29, "magnetic_order": "ferrimagnetic", "kind_of_order_is_decided_in_this_method": false}, "notes_on_the_results": {"notes": ["The plasma frequency is 2.79 eV in the ab plane and 2.24 along c, with a root mean square of 2.62.", "The resistivity times λ is 19.4 × 10⁻¹⁶ Ω m² in the ab plane and 25.8 along c, with a harmonic mean of 21.1.", "The mean plasma frequency is 1.79 eV for the majority spin and 1.92 eV for the minority spin, which add in squares. In these sums the two spins have 0.59 and 0.67 states per eV and atom, with root-mean-square velocities of 2.69 and 2.70 × 10⁵ m/s. With one relaxation time, the current's spin polarisation is 7%, in favour of the minority spin.", "The remaining notes are on the crystal's structure and ground state.", "The magnetic order is undecided, since the lowest states are too close to rank with confidence.", "In its magnetic order, a distortion shifts atoms by up to 0.02 Å, which is averaged out in the structure that is given."]}, "run_times": {"this_property": ["r²SCAN single point with band energies, 3 runs (4 atoms, 1,944 k-points, spin-polarised): from 49 s (bands at 182 k-points) to 64 s (bands at 77 k-points) on 16 vCPUs (Intel Xeon), summing to 2.8 min.", "BoltzTraP2, band interpolation and Boltzmann transport, 2 runs (4 atoms, 10 bands): 8 s (77 irreducible k-points) and 9 s (182 irreducible k-points) on 4 vCPUs (AMD EPYC).", "Together these used 46 vCPU-minutes."]}}